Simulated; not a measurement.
{"formula": "CaSi2O5", "space_group": "C2/c", "property": "the elastic constants, and the bulk, shear and Young's moduli", "method": {"name": "small strains, starting from the crystal as relaxed in r²SCAN+rVV10", "program": "our DFT code", "run_in": "r²SCAN+rVV10", "as_run": ["Our DFT code strained the relaxed crystal, in r²SCAN+rVV10."], "by_quantity": ["bulk modulus: r²SCAN+rVV10, Hill's mean"], "in_general": "The cell is strained slightly along each independent direction, its atoms are relaxed, and the elastic constants are read from the stresses, in the ground state's own method and magnetic order. The moduli are Hill's means for a dense polycrystal at 0 K. They say how a perfect crystal gives at first, and nothing of when it yields or breaks. Our DFT code, VASP or ABINIT gives the forces and stresses, and our own scripts fit the constants to them. Outside our DFT code they also relax the atoms, and they correct VASP's stress for its cutoff."}, "notes": ["Our DFT code strained the relaxed crystal, in r²SCAN+rVV10."], "caution": "Some of these results are doubtful; see the notes after them.", "values": {"bulk_modulus_in_GPa": 185, "shear_modulus_in_GPa": 68, "Young's_modulus_in_GPa": 183}, "structure": {"cell": {"a": 6.326, "b": 8.381, "c": 6.539, "beta": 113.14}, "sites": [["Ca", "4e", 0, 0.3292, 0.25], ["Si", "4a", 0, 0, 0], ["Si", "4e", 0, 0.6859, 0.25], ["O", "4e", 0, 0.0598, 0.25], ["O", "8f", 0.097, 0.2001, 0.604], ["O", "8f", 0.1973, 0.4329, 0.9149]], "relaxed_in": "r²SCAN+rVV10", "starting_structure": "a guess that was made from an entry of the Crystallography Open Database, and that a learned potential may have relaxed"}, "notes_on_the_results": {"notes": ["Elastic constants in GPa (atoms relaxed under strains of about 1%, x along a and y in the plane of a and b): C₁₁ = 284, C₁₂ = 93.4, C₁₃ = 98.2, C₂₂ = 424, C₂₃ = 121, C₃₃ = 388, C₄₄ = 23.3, C₅₅ = 117, C₆₆ = 96.5, C₁₅ = 54.2, C₂₅ = 10.9, C₃₅ = −7.8, C₄₆ = 33.7.", "A polycrystal, by Hill's mean: bulk modulus 185 GPa, shear modulus 68.5 GPa, Young's modulus 183 GPa, Poisson's ratio 0.34. The crystal is so anisotropic that the mean is only a rough guide, since Reuss's and Voigt's bounds put the shear modulus between 37.3 and 99.6 GPa."]}, "run_times": {"this_calculation": ["Our DFT code, r²SCAN+rVV10 relaxation in a fixed cell for the elastic constants, 9 runs (16 atoms, 120 k-points): from 7 s to 26 s (both of those: 5 steps) on 16 vCPUs, summing to 1.7 min."]}}